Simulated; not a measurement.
{"formula": "Re2P", "space_group": "Pnma", "property": "relaxed structure and ground state", "method": {"name": "vdW-DF3-opt2", "program": "VASP 6.6.1", "in_general": "The crystal is relaxed with density functional theory in VASP, a plane-wave PAW code, using vdW-DF3-opt2, a nonlocal van der Waals functional, with spin. DFT starts from a learned potential's guess (PET-MAD or PET-OMat) where that lies near the starting structure, and from the starting structure too where the guess goes far. A few collinear magnetic orders are tried wherever a moment survives, and the relaxation keeps the starting symmetry unless such an order lowers it. All this is at 0 K, for perfectly ordered crystals, without zero-point energy, spin–orbit coupling or a Hubbard U. VASP gives the energies, forces and stresses, and our own optimiser moves the atoms and the cell, with the stress corrected for the finite cutoff."}, "structure": {"cell": {"a": 5.551, "b": 2.947, "c": 10.07}, "sites": [["Re", "4c", 0.1461, 0.25, 0.2134], ["Re", "4c", 0.1737, 0.25, 0.9352], ["P", "4c", 0.0971, 0.25, 0.6023]], "relaxed_in": "vdW-DF3-opt2", "starting_structure": "a measured one from the Crystallography Open Database", "before_relaxation": {"space_group": "Pnma", "cell": {"a": 5.54, "b": 2.939, "c": 10.04}, "sites": [["Re", "4c", 0.148, 0.25, 0.215], ["Re", "4c", 0.1705, 0.25, 0.9345], ["P", "4c", 0.105, 0.25, 0.61]]}}, "values": {"volume_Å3_per_atom": 13.73, "density_g_per_cm3": 16.27, "formation_energy_eV_per_atom": -0.296, "band_gap_eV": 0.0, "magnetic_order": "none"}, "measured": ["Measured at an unlisted temperature: a = 5.540 Å, b = 2.939 Å and c = 10.040 Å (Wyckoff, Crystal Structures, volume 1, 1963; COD 9009204). The relaxed volume is 0.8% larger. In the measured cell, the relaxed fractional coordinates put every atom within 0.09 Å of its measured place."], "notes_on_the_results": {"notes": ["Relaxed Re₂P: space group Pnma, 12 atoms in the primitive cell, 13.73 Å³ per atom, 16.27 g/cm³", "Neighbours: Re1 has 4 P (2 at 2.34 and 2 at 2.73 Å, the nearest two 78° apart) and 9 Re at 2.75 to 2.95 Å. Re2 has 3 P (1 at 2.38 and 2 at 2.57 Å) and 9 Re at 2.75 to 2.95 Å [1 more P at 3.22 Å]. P has 7 Re at 2.34 to 2.73 Å and 2 P at 2.75 Å.", "Formation energy: −0.296 eV per atom, from hcp Re (space group P6_3/mmc) and black P (space group Cmce; measured enthalpies usually start from red P or else from white P, which lies higher).", "Magnetism: no moments. No lower state came from starting with parallel spins.", "Band gap (vdW-DF3-opt2): none, so it is a metal. The density of states at the Fermi level, averaged over about 0.1 eV, is 0.46 per eV per atom."]}, "run_times": {"this_calculation": ["VASP, vdW-DF3-opt2 single point, 4 runs (12 atoms): from 68 s (162 k-points, light settings) to 2.5 min (162 k-points, spin-polarised, light settings) on 16 vCPUs (AMD EPYC), summing to 6.9 min.", "The learned potential PET-OMat, finite-difference Hessian to precondition DFT's relaxation, 2 runs (12 atoms): 11 s each on 4 vCPUs (AMD EPYC).", "VASP, vdW-DF3-opt2 relaxation, 2 runs (12 atoms, 4 steps): 3.9 min (112 k-points) and 8.2 min (300 k-points) on 16 vCPUs.", "VASP, vdW-DF3-opt2 single point with band energies (12 atoms, 270 k-points, bands at 150 k-points): 3.4 min on 16 vCPUs (AMD EPYC).", "Together these used 6.0 vCPU-hours."]}}